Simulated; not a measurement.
{"formula": "K4SnAs2F14", "space_group": "P-1", "property": "Mössbauer parameters", "of": {"nucleus": "119Sn"}, "method": {"name": "r²SCAN", "program": "dft", "known_error": "In our tests its isomer shifts missed 27 measured ones by 0.12 mm/s on average, and its splittings were typically a quarter off, and too large for tin(II)."}, "notes": ["The parameters are for atoms at rest. Velocities are for the γ ray of 23.87 keV. The splitting has the sign of eQVzz, for the excited level's tabulated quadrupole moment Q of −132 mb (Stone, IAEA, INDC(NDS)-0833, 2021).", "The isomer shift is against CaSnO₃ or SnO₂, from the density at the nucleus by a straight line that is fitted to the measured shifts of 27 sites. How well it ranks similar crystals hasn't been tested.", "Spin–orbit coupling is left out, which can move the gradients at and beside Sn. In our tests it moved some heavy elements' by next to nothing, and Bi's in Bi₂Se₃ by over half.", "Where the asymmetry is near 1, the signs and Vzz's axis say little.", "The remaining notes are on the crystal's structure and ground state.", "The gap of a halide in r²SCAN is typically 25 to 35% too narrow, by our tests."], "values": {"sites": {"Sn": {"isomer_shift_mm_per_s": -0.25, "quadrupole_splitting_mm_per_s": -0.19, "Vzz_1e21_V_per_m2": 2.02, "asymmetry": 0.83, "Vzz_axis": "at 60° to its shortest bond (to F)"}}}, "structure": {"cell": {"a": 6.732, "b": 7.258, "c": 7.588, "alpha": 92.51, "beta": 90.56, "gamma": 115}, "sites": [["K", "2i", 0.1542, 0.249, 0.5874], ["K", "2i", 0.2911, 0.5578, 0.1334], ["Sn", "1a", 0, 0, 0], ["As", "2i", 0.3623, 0.7867, 0.6716], ["F", "2i", 0.052, 0.7585, 0.0531], ["F", "2i", 0.0818, 0.6096, 0.6695], ["F", "2i", 0.1257, 0.127, 0.2345], ["F", "2i", 0.2644, 0.9219, 0.5061], ["F", "2i", 0.2888, 0.1335, 0.8913], ["F", "2i", 0.4023, 0.5752, 0.7972], ["F", "2i", 0.415, 0.6611, 0.483]], "relaxed_in": "r²SCAN", "starting_structure": "a guess, made by putting other elements into another crystal's structure, and relaxing or resizing it with learned potentials"}, "ground_state": {"method": "r²SCAN", "program": "dft", "energy_above_hull_meV_per_atom": 0, "magnetic_order": "none"}, "notes_on_the_results": {"notes": ["By Löwdin's projections, Sn's valence shell holds 0.72 s and 1.24 p electrons, of which the p orbital along the axis of Vzz holds 0.40 electrons, and the two across it 0.42 each on average. These counts move charge from anions to cations, so they compare only between sites with like neighbours, and to about 0.03 electron. In our tests an imbalance of under 0.2 electron followed the gradient poorly. In a few test crystals an s electron was worth about +3.6 mm/s of shift, and a p electron −0.4."]}, "run_times": {"this_property": ["r²SCAN single point with electric field gradients (21 atoms, 120 k-points): 15 s on 16 vCPUs (Intel Xeon).", "r²SCAN single point (21 atoms, 120 k-points): 18 s on 16 vCPUs (Intel Xeon).", "Together these used 8.8 vCPU-minutes."]}}